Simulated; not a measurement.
{"formula": "Ti2VRh9", "space_group": "P4/mmm", "property": "orbital make-up of the electronic states", "method": {"name": "r²SCAN, with Löwdin's projections of the states", "program": "our DFT code", "known_error": "In our tests on 61 crystals, our DFT code and VASP agreed within 0.05 eV on a centre and 1 point on a share nine times in ten, but another choice of orbitals often changes a share by 10 to 60% of itself, and typically moves a centre by 0.1 eV, or by 0.3 for an early metal's d and 0.7 for a metal's p."}, "notes": ["Our DFT code projects the states on free atoms' orbitals, made orthogonal by Löwdin's method, and our own script averages over energy, so counts and shares are approximate.", "A shell's centre is the mean energy of the middle 80% of its filled states, over all its element's atoms, and its marks are the means around their 10% and 90% points. Its count includes its share of the bonds, so a formally empty shell has one too.", "Energies are from the Fermi level, and states are counted down to −12 eV, or −17 for Ti 3d and V 3d. A shell may have gaps between its marks, so its centre is a mean and needn't be a level. Weight in a distant band can pull a mark far out, and the centre too.", "Densities of states are of both spins, and are converged to about 5%, except beside narrow peaks and in dips. Those at the Fermi level are averaged over about 0.1 eV, so beside a steep edge they take in its tail.", "The rest of the states lies in shells that aren't named, such as most elements' outer s, or in no orbital, as between the atoms. Most metals' empty p shells aren't projected on, so their neighbours' counts and shares take in part of that weight."], "values": {"filled_shells": {"Ti 3d": {"electrons_per_atom": 2.7, "centre_eV": -2.4, "lower_mark_eV": -4.9, "upper_mark_eV": -0.4}, "V 3d": {"electrons_per_atom": 3.7, "centre_eV": -2.29, "lower_mark_eV": -5.0, "upper_mark_eV": -0.4}, "Rh 4d": {"electrons_per_atom": 8.2, "centre_eV": -2.95, "lower_mark_eV": -5.0, "upper_mark_eV": -0.8}}, "states_at_the_fermi_level_per_eV_per_atom": 0.64, "mean_states_per_eV_per_atom_in_ranges_from_the_fermi_level": {"−1.5 to 0 eV": 1.22, "−0.3 to 0 eV": 0.88, "0 to 0.3 eV": 0.57, "0 to 1.5 eV": 0.86}, "shares_at_the_fermi_level_percent": {"Rh 4d": 65, "Ti 3d": 11, "V 3d": 8, "the rest": 15}, "states_at_the_fermi_level_per_eV_per_atom_of_its_element": {"Ti 3d": 0.44, "V 3d": 0.64, "Rh 4d": 0.56}}, "structure": {"cell": {"a": 3.804, "c": 11.424}, "sites": [["Ti", "2g", 0, 0, 0.3343], ["V", "1a", 0, 0, 0], ["Rh", "1c", 0.5, 0.5, 0], ["Rh", "2e", 0, 0.5, 0.5], ["Rh", "2h", 0.5, 0.5, 0.3314], ["Rh", "4i", 0, 0.5, 0.1619]], "relaxed_in": "r²SCAN", "starting_structure": "a calculated one from the Alexandria database"}, "ground_state": {"method": "r²SCAN", "program": "our DFT code", "energy_above_hull_meV_per_atom": 0, "magnetic_order": "none"}, "notes_on_the_results": {"notes": ["Within 1.5 eV of the Fermi level the density of states, per eV and atom and averaged over about 0.1 eV, is highest (1.81) at −1.20 eV. Within 1.5 eV of the Fermi level it is lowest (0.50) at +0.35 eV."]}, "run_times": {"this_property": ["Our DFT code, r²SCAN single point with density of states (12 atoms, 243 k-points, 1,734-point k-mesh for the density of states): 19 s on 16 vCPUs (AMD EPYC)."]}}